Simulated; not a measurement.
{"material": "Si/Si₀.₈₇₅Ge₀.₁₂₅ on Si₀.₅Ge₀.₅(001)", "family": "junctions of silicon, germanium and tin", "design": {"substrate": "Si0.5Ge0.5", "face": "001", "first": "Si", "second": "Si0.875Ge0.125"}, "junction": "Si/Si₀.₈₇₅Ge₀.₁₂₅ on Si₀.₅Ge₀.₅(001)", "substrate": "Si0.5Ge0.5", "face": "001", "method": "VASP. Each layer is strained to the substrate's lattice and relaxed in r²SCAN+rVV10. Its band edges are HSE06's, plus the shift that spin–orbit coupling gives the valence edge in r²SCAN. A superlattice of the two, relaxed in r²SCAN, lines them up. An alloy's conduction edge is the centre of its lowest unfolded valley. Its valence edge comes from the centre of its cell's three top levels, split again by the standard three-band formula, with its parents' calculated splitting under this strain and the cell's own strength of spin–orbit coupling.", "check_against_measurements": {"summary": "Against 19 measured junctions on (001), the barrier for holes missed by 0.10 eV on average, which passed narrowly. Most were measured by only one laboratory each, 17 have pure silicon as one side, and only three differ in tin, by up to 10%. The four barriers for electrons all join silicon to alloys with at most 35% germanium, so those in germanium-rich or tin alloys are unchecked, as are junctions of germanium with its tin alloys, the (110) face and the gaps.", "properties": {"barrier for holes": {"bar": "met", "least_change_taken_as_resolved": "0.2 eV"}, "barrier for electrons": {"bar": "missed, with only four measured junctions against the six needed, though those were 0.05 eV off on average", "least_change_taken_as_resolved": "0.2 eV"}}}, "limits": "The atoms are at rest and the interfaces abrupt. Each layer is taken as coherent and uniform, whether or not it could be grown so. This method's gaps are mostly too small, by up to about 0.3 eV in cubic III–V compounds, 0.5 in cubic II–VI ones and 0.9 in ZnO, so it can close a narrow gap that is really open. Against the centre of the top levels in cells of 256 atoms, in r²SCAN without spin–orbit coupling, an alloy's valence edge was mostly within 0.04 eV, but up to 0.12 too low in alloys of very unlike anions, whose highest, partly localised level lay up to 0.18 above it. The small cell also mixes the valleys, so the conduction edge can lie 0.3 eV above the cell's lowest level, and is then uncertain by about 0.1.", "definition": "A barrier is the step in energy that a carrier meets in passing from the first layer into the second, as the mean of the superlattice's two interfaces. For electrons it is the second layer's conduction edge less the first's, and for holes the first layer's valence edge less the second's.", "barriers_eV": {"HSE06": {"electrons": 0.099, "holes": -0.054}, "HSE06 with spin–orbit coupling": {"electrons": 0.099, "holes": -0.059}}, "alignment_as_calculated": "of type II, with electrons in the first layer and holes in the second, whose edges lie 0.73 eV apart, though its smaller barrier is near enough to zero for the method's error to change the type", "first_layer": {"material": "Si", "cell": "four atoms", "unstrained_a_by_Vegards_law_A": 5.432, "mean_strain_in_plane_percent": 2.01, "strain_along_growth_axis_percent": -1.54, "mean_tensile_stress_in_plane_GPa": 3.5, "mean_bond_lengths_A": {"Si–Si": 2.372}, "band_gap_eV": {"HSE06": 0.794, "HSE06 with spin–orbit coupling": 0.793}, "HSE06_valleys_above_conduction_edge_eV": {"Δ": [0.33, 0.33, -0.0], "X": [0.47, 0.47, 0.18], "L": [1.13, 1.13, 1.13, 1.13], "Γ": [2.26]}, "r2SCAN_splitting_of_top_two_valence_bands_eV": 0.239, "structure_before_relaxing": {"cell_A": [[3.918, 0.0, 0.0], [0.0, 3.918, 0.0], [0.0, 0.0, 5.332]], "symbols": ["Si", "Si", "Si", "Si"], "positions_A": [[0.0, 0.0, 0.666], [1.959, 0.0, 1.999], [1.959, 1.959, 3.332], [0.0, 1.959, 4.665]]}, "structure_after_relaxing": {"cell_A": [[3.918, 0.0, 0.0], [0.0, 3.918, 0.0], [0.0, 0.0, 5.348]], "symbols": ["Si", "Si", "Si", "Si"], "positions_A": [[-0.0, 0.0, 0.669], [1.959, -0.0, 2.006], [1.959, 1.959, 3.343], [0.0, 1.959, 4.68]]}}, "second_layer": {"material": "Si0.875Ge0.125", "cell": "one special quasirandom structure of 32 atoms", "unstrained_a_by_Vegards_law_A": 5.459, "mean_strain_in_plane_percent": 1.5, "strain_along_growth_axis_percent": -1.26, "mean_tensile_stress_in_plane_GPa": 2.7, "mean_bond_lengths_A": {"Ge–Ge": 2.443, "Si–Ge": 2.403, "Si–Si": 2.37}, "band_gap_eV": {"HSE06": 0.84, "HSE06 with spin–orbit coupling": 0.833}, "HSE06_valleys_above_conduction_edge_eV": {"Δ": [0.25, 0.26, 0.0], "X": [0.35, 0.38, 0.13], "L": [0.97, 0.97, 0.98, 0.97], "Γ": [2.2]}, "splitting_of_top_two_valence_bands_from_its_parents_under_this_strain_eV": 0.17, "small_cells_own_highest_level_above_the_valence_edge_eV": 0.004, "structure_before_relaxing": {"cell_A": [[7.836, 0.0, 0.0], [0.0, 7.836, 0.0], [0.0, 0.0, 10.766]], "symbols": ["Si", "Si", "Si", "Si", "Si", "Si", "Si", "Si", "Si", "Si", "Si", "Si", "Si", "Si", "Si", "Si", "Si", "Si", "Si", "Ge", "Si", "Ge", "Si", "Ge", "Si", "Si", "Si", "Si", "Si", "Si", "Ge", "Si"], "positions_A": [[0.0, 0.0, 0.673], [1.959, 0.0, 2.019], [1.959, 1.959, 3.364], [0.0, 1.959, 4.71], [0.0, 0.0, 6.056], [1.959, 0.0, 7.402], [1.959, 1.959, 8.747], [0.0, 1.959, 10.093], [0.0, 3.918, 0.673], [1.959, 3.918, 2.019], [1.959, 5.877, 3.364], [0.0, 5.877, 4.71], [0.0, 3.918, 6.056], [1.959, 3.918, 7.402], [1.959, 5.877, 8.747], [0.0, 5.877, 10.093], [3.918, 0.0, 0.673], [5.877, 0.0, 2.019], [5.877, 1.959, 3.364], [3.918, 1.959, 4.71], [3.918, 0.0, 6.056], [5.877, 0.0, 7.402], [5.877, 1.959, 8.747], [3.918, 1.959, 10.093], [3.918, 3.918, 0.673], [5.877, 3.918, 2.019], [5.877, 5.877, 3.364], [3.918, 5.877, 4.71], [3.918, 3.918, 6.056], [5.877, 3.918, 7.402], [5.877, 5.877, 8.747], [3.918, 5.877, 10.093]]}, "structure_after_relaxing": {"cell_A": [[7.836, 0.0, 0.0], [0.0, 7.836, 0.0], [0.0, 0.0, 10.781]], "symbols": ["Si", "Si", "Si", "Si", "Si", "Si", "Si", "Si", "Si", "Si", "Si", "Si", "Si", "Si", "Si", "Si", "Si", "Si", "Si", "Ge", "Si", "Ge", "Si", "Ge", "Si", "Si", "Si", "Si", "Si", "Si", "Ge", "Si"], "positions_A": [[0.004, -0.0, 0.672], [1.952, -0.004, 2.026], [1.935, 1.962, 3.343], [0.007, 1.962, 4.705], [0.029, -0.001, 6.033], [1.952, -0.007, 7.411], [1.935, 1.96, 8.738], [0.004, 1.963, 10.109], [0.008, 3.919, 0.678], [1.952, 3.922, 2.027], [1.955, 5.874, 3.37], [0.004, 5.873, 4.712], [0.004, 3.918, 6.054], [1.952, 3.924, 7.412], [1.955, 5.876, 8.765], [0.028, 5.874, 10.132], [3.914, -0.02, 0.699], [5.884, -0.007, 2.021], [5.901, 1.959, 3.348], [3.911, 1.962, 4.706], [3.89, -0.021, 6.059], [5.885, 0.018, 7.39], [5.901, 1.984, 8.758], [3.914, 1.964, 10.111], [3.911, 3.939, 0.704], [5.884, 3.926, 2.022], [5.881, 5.877, 3.375], [3.914, 5.873, 4.714], [3.914, 3.938, 6.08], [5.884, 3.901, 7.392], [5.881, 5.851, 8.787], [3.89, 5.874, 10.134]]}}, "superlattice_before_relaxing": {"cell_A": [[7.836, 0.0, 0.0], [0.0, 7.836, 0.0], [0.0, 0.0, 32.216]], "symbols": ["Si", "Si", "Si", "Si", "Si", "Si", "Si", "Si", "Si", "Si", "Si", "Si", "Si", "Si", "Si", "Si", "Si", "Si", "Si", "Si", "Si", "Si", "Si", "Si", "Si", "Si", "Si", "Si", "Si", "Si", "Si", "Si", "Si", "Si", "Si", "Si", "Si", "Si", "Si", "Si", "Si", "Si", "Si", "Si", "Si", "Si", "Si", "Si", "Si", "Si", "Si", "Si", "Si", "Si", "Si", "Si", "Si", "Si", "Si", "Si", "Si", "Si", "Si", "Si", "Si", "Si", "Si", "Ge", "Si", "Ge", "Si", "Ge", "Si", "Si", "Si", "Si", "Si", "Si", "Ge", "Si", "Si", "Si", "Si", "Si", "Si", "Si", "Si", "Si", "Si", "Si", "Si", "Ge", "Si", "Si", "Si", "Si"], "positions_A": [[0.0, 0.0, 0.669], [1.959, 0.0, 2.006], [1.959, 1.959, 3.343], [0.0, 1.959, 4.68], [0.0, 0.0, 6.017], [1.959, 0.0, 7.354], [1.959, 1.959, 8.691], [0.0, 1.959, 10.028], [0.0, 0.0, 11.365], [1.959, 0.0, 12.702], [1.959, 1.959, 14.039], [0.0, 1.959, 15.377], [0.0, 3.918, 0.669], [1.959, 3.918, 2.006], [1.959, 5.877, 3.343], [0.0, 5.877, 4.68], [0.0, 3.918, 6.017], [1.959, 3.918, 7.354], [1.959, 5.877, 8.691], [0.0, 5.877, 10.028], [0.0, 3.918, 11.365], [1.959, 3.918, 12.702], [1.959, 5.877, 14.039], [0.0, 5.877, 15.377], [3.918, 0.0, 0.669], [5.877, 0.0, 2.006], [5.877, 1.959, 3.343], [3.918, 1.959, 4.68], [3.918, 0.0, 6.017], [5.877, 0.0, 7.354], [5.877, 1.959, 8.691], [3.918, 1.959, 10.028], [3.918, 0.0, 11.365], [5.877, 0.0, 12.702], [5.877, 1.959, 14.039], [3.918, 1.959, 15.377], [3.918, 3.918, 0.669], [5.877, 3.918, 2.006], [5.877, 5.877, 3.343], [3.918, 5.877, 4.68], [3.918, 3.918, 6.017], [5.877, 3.918, 7.354], [5.877, 5.877, 8.691], [3.918, 5.877, 10.028], [3.918, 3.918, 11.365], [5.877, 3.918, 12.702], [5.877, 5.877, 14.039], [3.918, 5.877, 15.377], [0.004, 7.836, 16.717], [1.952, 7.833, 18.071], [1.935, 1.962, 19.388], [0.007, 1.962, 20.75], [0.029, 7.835, 22.078], [1.952, 7.829, 23.457], [1.935, 1.96, 24.783], [0.004, 1.963, 26.154], [0.008, 3.919, 16.723], [1.952, 3.922, 18.072], [1.955, 5.874, 19.415], [0.004, 5.873, 20.757], [0.004, 3.918, 22.099], [1.952, 3.924, 23.457], [1.955, 5.876, 24.81], [0.028, 5.874, 26.177], [3.914, 7.816, 16.744], [5.884, 7.829, 18.066], [5.901, 1.959, 19.394], [3.911, 1.962, 20.751], [3.89, 7.816, 22.105], [5.885, 0.018, 23.435], [5.901, 1.984, 24.803], [3.914, 1.964, 26.156], [3.911, 3.939, 16.75], [5.884, 3.926, 18.067], [5.881, 5.877, 19.42], [3.914, 5.873, 20.759], [3.914, 3.938, 22.125], [5.884, 3.901, 23.438], [5.881, 5.851, 24.832], [3.89, 5.874, 26.179], [0.004, 7.836, 27.498], [1.952, 7.833, 28.852], [1.935, 1.962, 30.169], [0.007, 1.962, 31.53], [0.008, 3.919, 27.504], [1.952, 3.922, 28.852], [1.955, 5.874, 30.196], [0.004, 5.873, 31.538], [3.914, 7.816, 27.524], [5.884, 7.829, 28.846], [5.901, 1.959, 30.174], [3.911, 1.962, 31.532], [3.911, 3.939, 27.53], [5.884, 3.926, 28.847], [5.881, 5.877, 30.201], [3.914, 5.873, 31.54]]}, "superlattice_after_relaxing": {"cell_A": [[7.836, 0.0, 0.0], [0.0, 7.836, 0.0], [0.0, 0.0, 32.216]], "symbols": ["Si", "Si", "Si", "Si", "Si", "Si", "Si", "Si", "Si", "Si", "Si", "Si", "Si", "Si", "Si", "Si", "Si", "Si", "Si", "Si", "Si", "Si", "Si", "Si", "Si", "Si", "Si", "Si", "Si", "Si", "Si", "Si", "Si", "Si", "Si", "Si", "Si", "Si", "Si", "Si", "Si", "Si", "Si", "Si", "Si", "Si", "Si", "Si", "Si", "Si", "Si", "Si", "Si", "Si", "Si", "Si", "Si", "Si", "Si", "Si", "Si", "Si", "Si", "Si", "Si", "Si", "Si", "Ge", "Si", "Ge", "Si", "Ge", "Si", "Si", "Si", "Si", "Si", "Si", "Ge", "Si", "Si", "Si", "Si", "Si", "Si", "Si", "Si", "Si", "Si", "Si", "Si", "Ge", "Si", "Si", "Si", "Si"], "positions_A": [[-0.001, 0.001, 0.662], [1.955, -0.003, 2.006], [1.959, 1.959, 3.341], [0.0, 1.959, 4.68], [0.0, 0.001, 6.02], [1.959, 0.0, 7.357], [1.959, 1.959, 8.695], [0.0, 1.959, 10.033], [0.0, -0.0, 11.371], [1.96, 0.001, 12.709], [1.961, 1.959, 14.05], [-0.001, 1.958, 15.387], [-0.001, 3.918, 0.661], [1.955, 3.922, 2.006], [1.956, 5.877, 3.347], [0.0, 5.877, 4.686], [0.0, 3.917, 6.02], [1.959, 3.918, 7.357], [1.959, 5.877, 8.695], [0.0, 5.877, 10.033], [0.0, 3.918, 11.372], [1.96, 3.917, 12.71], [1.961, 5.877, 14.046], [-0.001, 5.878, 15.376], [3.919, -0.024, 0.681], [5.881, -0.003, 2.007], [5.877, 1.959, 3.341], [3.918, 1.959, 4.679], [3.918, 0.0, 6.018], [5.877, 0.0, 7.357], [5.877, 1.959, 8.695], [3.918, 1.959, 10.032], [3.918, 0.001, 11.37], [5.876, 0.001, 12.709], [5.876, 1.959, 14.05], [3.919, 1.958, 15.388], [3.919, 3.942, 0.679], [5.881, 3.922, 2.007], [5.881, 5.877, 3.347], [3.918, 5.877, 4.681], [3.918, 3.918, 6.019], [5.877, 3.918, 7.357], [5.877, 5.877, 8.695], [3.918, 5.877, 10.033], [3.918, 3.917, 11.37], [5.876, 3.917, 12.709], [5.875, 5.877, 14.045], [3.919, 5.878, 15.387], [-0.001, 7.83, 16.719], [1.956, 7.83, 18.058], [1.935, 1.964, 19.372], [0.01, 1.963, 20.741], [0.03, 7.834, 22.07], [1.951, 7.829, 23.453], [1.935, 1.96, 24.78], [0.005, 1.964, 26.152], [-0.003, 3.924, 16.715], [1.956, 3.924, 18.048], [1.958, 5.871, 19.404], [0.005, 5.873, 20.746], [0.005, 3.919, 22.092], [1.952, 3.925, 23.454], [1.955, 5.876, 24.808], [0.03, 5.874, 26.177], [3.919, 7.834, 16.727], [5.88, 7.831, 18.064], [5.901, 1.959, 19.391], [3.908, 1.963, 20.743], [3.889, 7.816, 22.098], [5.885, 0.019, 23.431], [5.901, 1.984, 24.801], [3.913, 1.964, 26.155], [3.921, 3.92, 16.724], [5.881, 3.922, 18.063], [5.878, 5.877, 19.413], [3.914, 5.872, 20.753], [3.913, 3.938, 22.12], [5.885, 3.901, 23.432], [5.881, 5.85, 24.83], [3.888, 5.874, 26.179], [0.004, 7.837, 27.497], [1.951, 7.834, 28.853], [1.933, 1.957, 30.181], [-0.004, 1.959, 31.535], [0.01, 3.918, 27.505], [1.951, 3.921, 28.863], [1.952, 5.879, 30.202], [-0.001, 5.878, 31.543], [3.913, 7.817, 27.524], [5.885, 7.828, 28.843], [5.902, 1.959, 30.167], [3.92, 1.959, 31.535], [3.908, 3.939, 27.533], [5.885, 3.926, 28.845], [5.883, 5.878, 30.196], [3.919, 5.878, 31.534]]}, "run_times": ["r²SCAN+rVV10 relaxation of a strained layer in VASP, 2 runs (4 to 32 atoms): 91 to 689 s each on 16 vCPUs (AMD EPYC).", "r²SCAN and HSE06 levels of a strained layer in VASP, 2 runs (4 to 32 atoms): 33 to 728 s each on 16 vCPUs (AMD EPYC).", "r²SCAN levels of a strained layer, without and with spin–orbit coupling, in VASP, 2 runs (4 to 32 atoms): 32 to 312 s each on 16 vCPUs (AMD EPYC, Intel Xeon).", "r²SCAN relaxation of the superlattice in VASP (96 atoms): 273 s on 60 vCPUs (AMD EPYC)."]}